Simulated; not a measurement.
{"formula": "MgSb2O4", "space_group": "P4_2/mbc", "property": "point defect", "of": {"defect": "Cl on O's site", "site": ["O", "8h", 0.1341, 0.4002, 0]}, "method": {"name": "r²SCAN supercell at one k-point, searched from several starting structures in PBEsol, corrected for its size, and set against HSE06's band edges", "program": "VASP 6.6.1, with our DFT code for the band edges and the permittivity, and pydefect 0.10.1 for the correction", "known_error": "Twenty donors' levels were 0.15 eV from measured ones on average, but the seven deeper than 0.1 eV were 0.4 off and the worst 1.4; formation energies were 0.5 eV off for Schottky and Frenkel pairs, nearly all in halides, and a like calculation of neutral oxygen vacancies was 0.8 eV off."}, "notes": ["The remaining notes are on the crystal's structure and ground state.", "The gap in r²SCAN is typically 20 to 30% too narrow, by our tests."], "caution": "Some of these results are doubtful; see the notes after them.", "structure": {"cell": {"a": 8.506, "c": 5.957}, "sites": [["Mg", "4d", 0, 0.5, 0.25], ["Sb", "8h", 0.1651, 0.1751, 0], ["O", "8g", 0.1773, 0.6773, 0.25], ["O", "8h", 0.1341, 0.4002, 0]], "relaxed_in": "r²SCAN", "starting_structure": "a calculated one from the Materials Project"}, "values": {"host_band_gap_eV": 3.42, "stable_charges": [1, 0], "further_charges_may_be_stable": true, "transition_levels": [{"charges": "+1/0", "above_valence_band_eV": null, "below_conduction_band_eV": null}], "formation_energy_with_fermi_level_at_valence_band_top_eV": {"+1": -0.93, "0": null, "-1": 5.1}, "formation_energy_with_fermi_level_in_mid_gap_eV": 0.78, "growth_for_these_energies": {"favours_the_defect": "most", "chemical_potentials_from_elements_at_0_K_eV": {"Cl": -1.49, "O": -2.42}, "in_equilibrium_with": ["elemental Sb", "solid MgSb₄O₆Cl₂ (structure by analogy)", "solid Mg₇Sb₁₀O₁₈Cl₈ (structure by analogy)"]}, "unpaired_electrons": {"+1": 0, "0": 1}}, "ground_state": {"method": "r²SCAN", "program": "our DFT code", "energy_above_hull_meV_per_atom": 0, "magnetic_order": "none"}, "notes_on_the_results": {"notes": ["Charges from +1 to −1 were calculated, in a supercell of 56 atoms whose images lie 10.4 Å apart. There, at one mean-value k-point, away from Γ, VASP relaxed ten defect structures with PBEsol, and then, with r²SCAN, the best at each charge that the defect held. A relaxation stops, often at its first step in the second functional, once it is predicted to gain under 4 meV more in the first or 8 meV in the second, and that gain is counted. One that runs out of steps may have up to 50 meV left. The size correction (after Kumagai and Oba) uses a static permittivity of 8.3 to 10.5 by axis. Of two sites it is on the one that is lowest at a charge of +1, by 0.87 eV in PBEsol. Its other charges were started only there, and on another site its levels may differ.", "Aligned by the mean electrostatic potential, HSE06's valence-band top lies 0.44 eV below r²SCAN's, and its conduction-band bottom 0.18 eV above r²SCAN's, whose gap is 2.81 eV with the supercell's settings. These values leave out spin–orbit coupling, which narrows the ground state's gap by 0.02 eV. Unless it is said below, a deep level stays put while those edges move, so its depth changes by that edge's shift.", "It isn't known whether the defect can turn negative.", "At a charge of +1, it has 2 Mg at 2.49 Å, 2 Sb at 2.66 to 3.00 Å and 4 O at 2.92 Å, where O had 2 Sb at 1.93 to 2.90 Å, 2 Mg at 2.06 Å and 4 O at 2.81 to 2.90 Å, and lies 0.4 Å off the site, and one Sb atom has moved 0.9 Å away from the defect's site. At a charge of 0 the defect has the localised electron. It is shared by two Sb, which close from 3.63 to 3.34 Å and hold 28% and 16% of its orbital. Another bond of 1.99 Å, between one O and one Sb, lengthens by 0.16 Å.", "The following capture's numbers are only for information, and aren't settled, since the energy of one of its two charges isn't. At a charge of 0 the defect can capture a hole from the valence-band top, which frees 2.58 eV. The atoms then move, by 3.4 amu^½ Å in mass-weighted distance, and give 0.77 eV to phonons, so the emission peaks at 1.82 eV. Of that relaxation, 0.25 eV is the correction for the cell's size, mostly for the ions' polarisation beyond it. The motion and its forces are only those within the cell. By the forces that set off that motion, the phonons' mean energy is 50 meV, and so the Huang–Rhys factor is 15. That makes the band 0.46 eV wide at half its height in the cold, and 0.53 eV at 300 K. The two states' parabolas cross 1.1 eV up, which is the classical barrier to capture without light. Any error in HSE06's gap passes into these energies.", "At a charge of 0 the electron is loosely trapped. In our tests such ones came out up to 1.1 eV deeper than in HSE06, so that charge's energy and levels aren't settled.", "These numbers aren't settled, and are only for information. With the Fermi level at the valence-band top, the formation energy came out at 1.65 eV at a charge of 0. A localised carrier's energy is from an orbital of the distorted cell without it, and moves with its band edge from r²SCAN to HSE06. Counted from the valence-band top, the runs put the level (+1/0) at 2.58 eV.", "Cl₂ and O₂ are taken as no richer than at 1000 K and 1 bar, and all else is at 0 K. With the Fermi level less than 0.93 eV above the valence-band top its energy is below zero, so it would form until it had pushed the Fermi level back.", "Only the nearest neighbours are listed, so longer bonds may be left out. HSE06 often makes so wide a gap too narrow, by a few tenths of an eV or, in the widest, by over 2 eV, so levels may lie further from one edge or both than is given, and one just inside the true gap may be missed. The edges' error also passes into the formation energies of charged states, and of those with a shallow or localised carrier."]}, "run_times": {"this_property": ["Our DFT code, r²SCAN single point (28 atoms, 24 k-points): 15 s on 4 vCPUs (Intel Xeon Platinum 8175M).", "Our DFT code, HSE06 single point (28 atoms, 36 k-points): 1.9 min on 16 vCPUs (AMD EPYC).", "Our DFT code, r²SCAN single point with band energies (28 atoms, 54 k-points, bands at 4 k-points): 14 s on 4 vCPUs (Intel Xeon 6975P-C).", "Our DFT code, r²SCAN DFPT Γ-point phonons, permittivity and Born charges with their ground state (28 atoms, 54 k-points, further k-points of its own for the field's response): 5.7 min on 4 vCPUs (AMD EPYC 9R45).", "pydefect, finite-size charge corrections, 13 runs: 2 to 3 s each on 4 vCPUs, summing to 30 s.", "Its runs, timed or not, include those on the perfect crystal, and any on an element, but not those behind its hull of competing phases."]}}